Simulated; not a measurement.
{"material": "amorphous Be₀.₆P₀.₄O₁.₆ on SiGe₃", "family": "amorphous insulators on silicon, germanium and other cubic channels", "design": {"channel": "SiGe3", "host": "Be", "guest": "P", "share": 0.4, "nitrogen": 0}, "what": "one periodic stack of amorphous Be₀.₆P₀.₄O₁.₆ and SiGe₃(001), with two interfaces", "formula": "Be33Ge64O104P22Si24", "method": "A stack is periodic, with two abrupt interfaces on SiGe₃(001), and has no native oxide, interlayer, hydrogen or fixed charge. The insulator has just enough extra anions to take the electrons of the faces' cut bonds. The channel is an unstrained, ordered cell of eight atoms, and not a random alloy. The insulator was melted and quenched between the faces by the learned potential PET-MAD, with every mass set to 25 u, under restraints that keep the channel whole, its back bonds free of anions, the anions apart and the film unpolarised. Then r²SCAN relaxed it for up to about eight steps at one k-point, with the channel's inner planes held, and lined up the two sides by the potentials at their atoms. The insulator's edges are medians over 6 cells of the glass alone, which PET-MAD quenched and r²SCAN relaxed. They are from PBE0 with 1/ε∞ of exact exchange, in one snapshot of PET-MAD's zero-point and 300 K vibrations. The channel's edges are HSE06's at r²SCAN's lattice, with the valence edge raised as spin–orbit coupling raises r²SCAN's. The code is our DFT code, but for the channel's lattice and spin–orbit shift and the glass's ε∞, which are VASP's.", "check_against_measurements": {"summary": "This method failed its check, against internal photoemission from one group on 12 channels and photoemission from seven groups on silicon. Between channels, a change in the insulator's conduction edge over the channel's valence edge was 0.68 eV off (root mean square), where 0.5 was allowed and predicting no change gives 0.70. A change of insulator was 0.69 eV off for electrons, against 0.64, and 0.87 for holes, against 0.92. Without silica, both were about twice as far off as predicting no change. Against internal photoemission, the conduction edges of insulators other than silica lay 0.5 eV too low on silicon, on average, and 0.5 eV too high on germanium. Barriers for holes were 0.7 eV too high on average, and Al₂O₃'s and HfO₂'s on silicon 0.9 to 2.3 eV too high. Nine of the alloy channels weren't compared, SiGe among them. The channel's gap, which the barrier for electrons subtracts, is unchecked, as are the density, the permittivity and the bonds.", "properties": {}}, "caveats": ["The potential feels no long-range field, and it sets where the ions near the interface end up, and so the interface's dipole. Melting eight pairs again in r²SCAN moved their mean barriers by up to 0.7 eV, and the standard errors leave that out.", "A stack has a gap if r²SCAN gives it over 0.3 eV at its one k-point. The others are averaged in, and the mean is unsound if they are the majority.", "By our own rule, a cell is partly crystallised if its cations' strongest Bragg peak is over half a perfect crystal's. Glassy ones have 0.15 to 0.4 of it, and some lie between.", "The hybrid's gaps of these glasses can miss those of real films by about 2 eV either way. Silica's is 9.9 eV against a measured 8.9 (Afanas'ev and Stesmans, 2000)."], "this_stack": {"electron_barrier_ev": 4.487, "hole_barrier_ev": 4.189, "r2scan_gap_at_one_k_point_ev": 0.006}, "mean_of_all_stacks": {"electron_barrier_ev": 4.428, "hole_barrier_ev": 4.246, "percent_with_a_gap": 80.0}, "partly_crystallised": false, "strongest_bragg_peak_of_the_cations": 0.161, "mean_atom_of_the_channel_faces": {"bonds_to_insulator_anions": 2.062, "bonds_to_insulator_cations": 0.125, "bonds_along_the_face": 0.0, "share_with_under_four_bonds": 0.0}, "largest_force_left_ev_angstrom": 0.133, "quench_ps": 14.7, "structure_from_learned_potential": {"lattice_angstrom": [[11.229, 0.0, 0.0], [0.0, 11.229, 0.0], [0.0, 0.0, 32.237]], "sites_fractional": [["Ge", 0.9977, 0.9912, 0.4369], ["Ge", 0.272, 0.2771, 0.435], ["Ge", 0.0021, 0.4987, 0.4359], ["Ge", 0.2214, 0.7163, 0.4303], ["Ge", 0.5026, 0.0298, 0.437], ["Ge", 0.7792, 0.269, 0.4312], ["Ge", 0.5051, 0.4785, 0.4368], ["Ge", 0.7804, 0.7952, 0.4431], ["Ge", 0.3649, 0.1269, 0.3898], ["Ge", 0.3826, 0.6172, 0.3934], ["Ge", 0.8807, 0.1185, 0.3907], ["Ge", 0.87, 0.6329, 0.3963], ["Si", 0.129, 0.3829, 0.392], ["Si", 0.1239, 0.873, 0.3912], ["Si", 0.6315, 0.3712, 0.3894], ["Si", 0.6388, 0.8993, 0.3966], ["Si", 0.2455, 0.996, 0.3487], ["Si", 0.254, 0.501, 0.3489], ["Si", 0.7533, 0.0034, 0.3479], ["Si", 0.7498, 0.5042, 0.3502], ["Ge", 0.0066, 0.251, 0.3499], ["Ge", 0.9975, 0.7504, 0.3494], ["Ge", 0.5007, 0.2501, 0.3483], ["Ge", 0.5093, 0.7583, 0.3534], ["Ge", 0.1264, 0.1236, 0.3048], ["Ge", 0.3736, 0.3764, 0.3048], ["Ge", 0.1264, 0.6236, 0.3048], ["Ge", 0.3736, 0.8764, 0.3048], ["Ge", 0.6264, 0.1236, 0.3048], ["Ge", 0.8736, 0.3764, 0.3048], ["Ge", 0.6264, 0.6236, 0.3048], ["Ge", 0.8736, 0.8764, 0.3048], ["Ge", 0.0014, 0.9986, 0.2603], ["Ge", 0.2486, 0.2514, 0.2603], ["Ge", 0.0014, 0.4986, 0.2603], ["Ge", 0.2486, 0.7514, 0.2603], ["Ge", 0.5014, 0.9986, 0.2603], ["Ge", 0.7486, 0.2514, 0.2603], ["Ge", 0.5014, 0.4986, 0.2603], ["Ge", 0.7486, 0.7514, 0.2603], ["Ge", 0.3736, 0.1236, 0.2167], ["Ge", 0.3736, 0.6236, 0.2167], ["Ge", 0.8736, 0.1236, 0.2167], ["Ge", 0.8736, 0.6236, 0.2167], ["Si", 0.1264, 0.3764, 0.2167], ["Si", 0.1264, 0.8764, 0.2167], ["Si", 0.6264, 0.3764, 0.2167], ["Si", 0.6264, 0.8764, 0.2167], ["Si", 0.2486, 0.9986, 0.1742], ["Si", 0.2486, 0.4986, 0.1742], ["Si", 0.7486, 0.9986, 0.1742], ["Si", 0.7486, 0.4986, 0.1742], ["Ge", 0.0014, 0.2514, 0.1742], ["Ge", 0.0014, 0.7514, 0.1742], ["Ge", 0.5014, 0.2514, 0.1742], ["Ge", 0.5014, 0.7514, 0.1742], ["Ge", 0.1264, 0.1236, 0.1306], ["Ge", 0.3736, 0.3764, 0.1306], ["Ge", 0.1264, 0.6236, 0.1306], ["Ge", 0.3736, 0.8764, 0.1306], ["Ge", 0.6264, 0.1236, 0.1306], ["Ge", 0.8736, 0.3764, 0.1306], ["Ge", 0.6264, 0.6236, 0.1306], ["Ge", 0.8736, 0.8764, 0.1306], ["Ge", 0.9956, 0.0063, 0.0848], ["Ge", 0.244, 0.2551, 0.0859], ["Ge", 0.9974, 0.5087, 0.0858], ["Ge", 0.2453, 0.7498, 0.0864], ["Ge", 0.4975, 0.0049, 0.0888], ["Ge", 0.7526, 0.2471, 0.0847], ["Ge", 0.499, 0.505, 0.0867], ["Ge", 0.7424, 0.7578, 0.0873], ["Ge", 0.3646, 0.1179, 0.0449], ["Ge", 0.3755, 0.6319, 0.042], ["Ge", 0.8692, 0.1212, 0.0342], ["Ge", 0.8703, 0.6377, 0.0431], ["Si", 0.131, 0.3945, 0.0437], ["Si", 0.123, 0.8802, 0.0459], ["Si", 0.6322, 0.3833, 0.0469], ["Si", 0.6461, 0.9112, 0.0485], ["Si", 0.2623, 0.9745, 0.0027], ["Si", 0.2871, 0.4751, 1.0], ["Si", 0.7832, 0.0052, 0.9754], ["Si", 0.7697, 0.487, 0.005], ["Ge", 0.9926, 0.2876, 0.0004], ["Ge", 0.9741, 0.79, 0.002], ["Ge", 0.4886, 0.2653, 0.0102], ["Ge", 0.495, 0.7989, 0.0154], ["O", 0.2747, 0.7694, 0.4799], ["O", 0.0073, 0.6363, 0.7675], ["P", 0.4356, 0.2237, 0.9191], ["P", 0.0741, 0.2807, 0.9042], ["O", 0.7205, 0.7358, 0.6925], ["O", 0.4099, 0.6843, 0.8191], ["O", 0.5206, 0.134, 0.9], ["O", 0.1396, 0.0986, 0.5525], ["Be", 0.5302, 0.8543, 0.5876], ["O", 0.5623, 0.9906, 0.59], ["O", 0.4906, 0.2224, 0.6147], ["O", 0.2795, 0.2467, 0.5975], ["O", 0.7917, 0.5412, 0.5184], ["O", 0.2187, 0.2629, 0.8137], ["P", 0.8345, 0.8014, 0.6834], ["O", 0.9564, 0.5181, 0.5681], ["Be", 0.4456, 0.7771, 0.7282], ["P", 0.034, 0.4398, 0.5976], ["O", 0.8747, 0.7948, 0.8604], ["Be", 0.5735, 0.0226, 0.9221], ["O", 0.8479, 0.8795, 0.9856], ["O", 0.4813, 0.7423, 0.6848], ["P", 0.6704, 0.0366, 0.5664], ["Be", 0.3159, 0.8028, 0.5729], ["P", 0.8538, 0.3984, 0.75], ["O", 0.9164, 0.4553, 0.7132], ["O", 0.9621, 0.6498, 0.9208], ["O", 0.7166, 0.424, 0.7474], ["P", 0.1079, 0.9699, 0.5695], ["O", 0.4406, 0.288, 0.5392], ["O", 0.0763, 0.3289, 0.5757], ["O", 0.0748, 0.0868, 0.4688], ["O", 0.7654, 0.3759, 0.9148], ["O", 0.3916, 0.7088, 0.9269], ["P", 0.5059, 0.7747, 0.9255], ["Be", 0.831, 0.2921, 0.8863], ["O", 0.168, 0.366, 0.8844], ["Be", 0.3511, 0.3455, 0.5684], ["O", 0.0134, 0.9827, 0.6029], ["O", 0.6381, 0.1668, 0.5508], ["Be", 0.13, 0.029, 0.7448], ["O", 0.1748, 0.6746, 0.9492], ["Be", 0.1566, 0.2177, 0.5762], ["O", 0.6458, 0.0218, 0.9649], ["O", 0.1802, 0.0139, 0.9658], ["O", 0.2802, 0.9895, 0.496], ["O", 0.4022, 0.84, 0.5357], ["O", 0.7447, 0.2194, 0.4803], ["O", 0.585, 0.5104, 0.8984], ["P", 0.0066, 0.5469, 0.8021], ["O", 0.493, 0.9062, 0.9117], ["Be", 0.5256, 0.227, 0.5689], ["O", 0.9558, 0.4123, 0.634], ["O", 0.6436, 0.7794, 0.575], ["O", 0.3733, 0.3736, 0.0185], ["P", 0.7095, 0.4973, 0.9151], ["O", 0.1291, 0.911, 0.7215], ["O", 0.3417, 0.0608, 0.6375], ["O", 0.9628, 0.3021, 0.878], ["O", 0.734, 0.3874, 0.6705], ["P", 0.7937, 0.0548, 0.8858], ["P", 0.6409, 0.4191, 0.7037], ["O", 0.3349, 0.3026, 0.7501], ["O", 0.8908, 0.014, 0.8541], ["P", 0.2222, 0.8174, 0.7105], ["Be", 0.1695, 0.3731, 0.8339], ["P", 0.9254, 0.5567, 0.5212], ["O", 0.5984, 0.7402, 0.8917], ["O", 0.0731, 0.8434, 0.911], ["Be", 0.714, 0.8306, 0.5329], ["Be", 0.4106, 0.2991, 0.7112], ["O", 0.4102, 0.8233, 0.6107], ["O", 0.8288, 0.8355, 0.6355], ["O", 0.1255, 0.6072, 0.4483], ["Be", 0.6861, 0.6061, 0.4957], ["O", 0.5154, 0.1389, 0.4788], ["Be", 0.597, 0.678, 0.6964], ["Be", 0.6411, 0.1626, 0.4998], ["O", 0.2367, 0.9747, 0.8857], ["O", 0.5604, 0.8508, 0.823], ["O", 0.5801, 0.5433, 0.4776], ["P", 0.3678, 0.191, 0.6321], ["Be", 0.7646, 0.7876, 0.5953], ["Be", 0.9156, 0.9617, 0.7468], ["O", 0.3278, 0.1606, 0.9379], ["O", 0.7137, 0.7463, 0.4914], ["O", 0.6857, 0.9734, 0.8844], ["O", 0.5887, 0.5399, 0.698], ["O", 0.165, 0.6946, 0.7121], ["O", 0.1075, 0.2782, 0.7466], ["Be", 0.0332, 0.6755, 0.7221], ["O", 0.4544, 0.8928, 0.4626], ["Be", 0.5927, 0.8721, 0.8677], ["P", 0.2258, 0.2372, 0.7669], ["O", 0.2236, 0.9158, 0.5877], ["Be", 0.2175, 0.0775, 0.9233], ["O", 0.3768, 0.8887, 0.9946], ["O", 0.4, 0.3275, 0.8921], ["Be", 0.3027, 0.4263, 0.8996], ["P", 0.9284, 0.8894, 0.8339], ["P", 0.0557, 0.728, 0.9396], ["Be", 0.4131, 0.2468, 0.4939], ["Be", 0.88, 0.9418, 0.5981], ["O", 0.2431, 0.6816, 0.5717], ["Be", 0.8667, 0.4228, 0.6696], ["O", 0.8708, 0.3894, 0.9972], ["O", 0.345, 0.2595, 0.6715], ["O", 0.8767, 0.3896, 0.4326], ["O", 0.5712, 0.7606, 0.9675], ["O", 0.0687, 0.9022, 0.8373], ["Be", 0.6342, 0.6182, 0.8677], ["P", 0.3507, 0.8763, 0.4941], ["Be", 0.9545, 0.8136, 0.5292], ["O", 0.5416, 0.7329, 0.7581], ["P", 0.2675, 0.5754, 0.599], ["O", 0.85, 0.0489, 0.93], ["P", 0.1631, 0.8714, 0.8734], ["O", 0.2233, 0.7615, 0.8592], ["P", 0.5332, 0.7254, 0.8054], ["O", 0.2709, 0.8368, 0.6658], ["O", 0.9406, 0.7188, 0.6903], ["O", 0.7629, 0.1795, 0.874], ["Be", 0.8957, 0.657, 0.8765], ["O", 0.1088, 0.1525, 0.9043], ["O", 0.1377, 0.5209, 0.6135], ["O", 0.0543, 0.3245, 0.9496], ["O", 0.999, 0.0694, 0.7509], ["O", 0.871, 0.2657, 0.7528], ["O", 0.5118, 0.2786, 0.9565], ["O", 0.8952, 0.8911, 0.7892], ["O", 0.9685, 0.6824, 0.5161], ["O", 0.2955, 0.5534, 0.8799], ["O", 0.7731, 0.5875, 0.8859], ["O", 0.996, 0.4724, 0.4935], ["O", 0.3317, 0.6075, 0.6383], ["O", 0.4046, 0.3589, 0.4567], ["Be", 0.2879, 0.6098, 0.9247], ["O", 0.0669, 0.8931, 0.5337], ["O", 0.8953, 0.4567, 0.7914], ["O", 0.9741, 0.5966, 0.8433], ["Be", 0.3865, 0.7378, 0.6503], ["O", 0.3259, 0.8267, 0.7409], ["O", 0.7823, 0.0417, 0.5926], ["Be", 0.1884, 0.0955, 0.495], ["O", 0.8498, 0.9158, 0.7083], ["O", 0.6853, 0.9695, 0.5249], ["Be", 0.3144, 0.926, 0.629], ["O", 0.1182, 0.4726, 0.8062], ["O", 0.2362, 0.102, 0.7596], ["O", 0.7163, 0.5414, 0.9614], ["O", 0.6257, 0.6353, 0.8209], ["Be", 0.9936, 0.2034, 0.7494], ["O", 0.5475, 0.3249, 0.7099], ["O", 0.2941, 0.483, 0.9506], ["O", 0.2681, 0.2152, 0.4865], ["O", 0.8502, 0.8361, 0.5605], ["O", 0.3247, 0.4741, 0.575], ["Be", 0.3136, 0.656, 0.8503], ["O", 0.8991, 0.8865, 0.4654]]}, "structure_after_r2scan": {"lattice_angstrom": [[11.229, 0.0, 0.0], [0.0, 11.229, 0.0], [0.0, 0.0, 32.237]], "sites_fractional": [["Ge", 0.9971, 0.9869, 0.435], ["Ge", 0.27, 0.2732, 0.4337], ["Ge", 0.0005, 0.4954, 0.433], ["Ge", 0.2204, 0.7157, 0.4281], ["Ge", 0.5005, 0.0248, 0.4354], ["Ge", 0.7756, 0.2679, 0.4299], ["Ge", 0.5016, 0.4744, 0.4353], ["Ge", 0.779, 0.7919, 0.44], ["Ge", 0.3632, 0.1238, 0.3892], ["Ge", 0.3832, 0.6173, 0.3927], ["Ge", 0.8806, 0.118, 0.3901], ["Ge", 0.8681, 0.6308, 0.3952], ["Si", 0.1296, 0.3801, 0.391], ["Si", 0.123, 0.8713, 0.3896], ["Si", 0.6283, 0.3693, 0.3883], ["Si", 0.6379, 0.897, 0.3952], ["Si", 0.2444, 0.9947, 0.3478], ["Si", 0.2542, 0.5006, 0.3485], ["Si", 0.7533, 0.0035, 0.3474], ["Si", 0.7487, 0.5024, 0.3497], ["Ge", 0.0062, 0.2503, 0.3493], ["Ge", 0.9959, 0.7487, 0.3487], ["Ge", 0.4988, 0.2481, 0.3477], ["Ge", 0.5086, 0.7577, 0.3523], ["Ge", 0.1264, 0.1236, 0.3048], ["Ge", 0.3736, 0.3764, 0.3048], ["Ge", 0.1264, 0.6236, 0.3048], ["Ge", 0.3736, 0.8764, 0.3048], ["Ge", 0.6264, 0.1236, 0.3048], ["Ge", 0.8736, 0.3764, 0.3048], ["Ge", 0.6264, 0.6236, 0.3048], ["Ge", 0.8736, 0.8764, 0.3048], ["Ge", 0.0014, 0.9986, 0.2603], ["Ge", 0.2486, 0.2514, 0.2603], ["Ge", 0.0014, 0.4986, 0.2603], ["Ge", 0.2486, 0.7514, 0.2603], ["Ge", 0.5014, 0.9986, 0.2603], ["Ge", 0.7486, 0.2514, 0.2603], ["Ge", 0.5014, 0.4986, 0.2603], ["Ge", 0.7486, 0.7514, 0.2603], ["Ge", 0.3736, 0.1236, 0.2167], ["Ge", 0.3736, 0.6236, 0.2167], ["Ge", 0.8736, 0.1236, 0.2167], ["Ge", 0.8736, 0.6236, 0.2167], ["Si", 0.1264, 0.3764, 0.2167], ["Si", 0.1264, 0.8764, 0.2167], ["Si", 0.6264, 0.3764, 0.2167], ["Si", 0.6264, 0.8764, 0.2167], ["Si", 0.2486, 0.9986, 0.1742], ["Si", 0.2486, 0.4986, 0.1742], ["Si", 0.7486, 0.9986, 0.1742], ["Si", 0.7486, 0.4986, 0.1742], ["Ge", 0.0014, 0.2514, 0.1742], ["Ge", 0.0014, 0.7514, 0.1742], ["Ge", 0.5014, 0.2514, 0.1742], ["Ge", 0.5014, 0.7514, 0.1742], ["Ge", 0.1264, 0.1236, 0.1306], ["Ge", 0.3736, 0.3764, 0.1306], ["Ge", 0.1264, 0.6236, 0.1306], ["Ge", 0.3736, 0.8764, 0.1306], ["Ge", 0.6264, 0.1236, 0.1306], ["Ge", 0.8736, 0.3764, 0.1306], ["Ge", 0.6264, 0.6236, 0.1306], ["Ge", 0.8736, 0.8764, 0.1306], ["Ge", 0.9965, 0.0043, 0.0839], ["Ge", 0.2459, 0.2539, 0.0856], ["Ge", 0.9979, 0.5072, 0.0857], ["Ge", 0.2467, 0.7483, 0.086], ["Ge", 0.4959, 0.0069, 0.0883], ["Ge", 0.7553, 0.2442, 0.0839], ["Ge", 0.5021, 0.5019, 0.0857], ["Ge", 0.7476, 0.7538, 0.0868], ["Ge", 0.3616, 0.1147, 0.0424], ["Ge", 0.3752, 0.6279, 0.0405], ["Ge", 0.872, 0.1186, 0.0313], ["Ge", 0.8695, 0.6309, 0.0406], ["Si", 0.1326, 0.3941, 0.0435], ["Si", 0.1232, 0.8767, 0.0447], ["Si", 0.6349, 0.3775, 0.0448], ["Si", 0.637, 0.8992, 0.0491], ["Si", 0.2599, 0.9686, 0.0002], ["Si", 0.2885, 0.4708, 0.9986], ["Si", 0.792, 1.0, 0.9711], ["Si", 0.7729, 0.4771, 0.0018], ["Ge", 0.9959, 0.2879, 0.0014], ["Ge", 0.9772, 0.7825, 0.0001], ["Ge", 0.4886, 0.2612, 0.009], ["Ge", 0.4908, 0.7933, 0.0123], ["O", 0.2664, 0.7692, 0.4782], ["O", 0.0092, 0.6065, 0.762], ["P", 0.4368, 0.2173, 0.9166], ["P", 0.0773, 0.2723, 0.9063], ["O", 0.7124, 0.7163, 0.6881], ["O", 0.4086, 0.6748, 0.8156], ["O", 0.5269, 0.1318, 0.898], ["O", 0.1321, 0.0902, 0.5507], ["Be", 0.5194, 0.8423, 0.5814], ["O", 0.5512, 0.9794, 0.5841], ["O", 0.4838, 0.2071, 0.6124], ["O", 0.274, 0.2356, 0.594], ["O", 0.7917, 0.5334, 0.5139], ["O", 0.2137, 0.2418, 0.8122], ["P", 0.8288, 0.7777, 0.68], ["O", 0.9555, 0.5137, 0.5644], ["Be", 0.4382, 0.7625, 0.7257], ["P", 0.0256, 0.4321, 0.5954], ["O", 0.8719, 0.7837, 0.8602], ["Be", 0.5777, 0.0185, 0.9194], ["O", 0.8525, 0.8735, 0.9828], ["O", 0.4746, 0.7272, 0.6822], ["P", 0.6638, 0.0243, 0.5632], ["Be", 0.3084, 0.7909, 0.5704], ["P", 0.8457, 0.3738, 0.7487], ["O", 0.9083, 0.4263, 0.7111], ["O", 0.9675, 0.6366, 0.9173], ["O", 0.7083, 0.3973, 0.7452], ["P", 0.1006, 0.9604, 0.5668], ["O", 0.4407, 0.2799, 0.5373], ["O", 0.0669, 0.32, 0.5738], ["O", 0.0762, 0.0831, 0.4661], ["O", 0.7422, 0.3637, 0.9118], ["O", 0.3932, 0.706, 0.9222], ["P", 0.507, 0.7732, 0.9225], ["Be", 0.8271, 0.2861, 0.8879], ["O", 0.17, 0.3535, 0.8837], ["Be", 0.3459, 0.3339, 0.5654], ["O", 0.0056, 0.9698, 0.6001], ["O", 0.6358, 0.1567, 0.5488], ["Be", 0.1218, 0.0062, 0.7431], ["O", 0.1777, 0.6657, 0.9464], ["Be", 0.1479, 0.2094, 0.5748], ["O", 0.6535, 0.0147, 0.9616], ["O", 0.1809, 0.0052, 0.962], ["O", 0.2816, 0.9872, 0.496], ["O", 0.3997, 0.8292, 0.5335], ["O", 0.7428, 0.2185, 0.4791], ["O", 0.5768, 0.5144, 0.8969], ["P", 0.9993, 0.5263, 0.7991], ["O", 0.4935, 0.9048, 0.9087], ["Be", 0.5229, 0.2167, 0.5674], ["O", 0.9428, 0.4077, 0.6306], ["O", 0.6363, 0.7688, 0.5701], ["O", 0.3745, 0.3699, 0.0172], ["P", 0.6999, 0.4901, 0.9132], ["O", 0.1204, 0.892, 0.7174], ["O", 0.3324, 0.0482, 0.6339], ["O", 0.9588, 0.3084, 0.8872], ["O", 0.721, 0.3818, 0.6675], ["P", 0.7973, 0.0469, 0.8809], ["P", 0.6303, 0.4042, 0.7024], ["O", 0.3272, 0.2773, 0.7477], ["O", 0.8881, 0.001, 0.8476], ["P", 0.214, 0.7992, 0.7064], ["Be", 0.1662, 0.3521, 0.8332], ["P", 0.925, 0.5499, 0.5176], ["O", 0.601, 0.7405, 0.8887], ["O", 0.0739, 0.8323, 0.9084], ["Be", 0.7106, 0.8214, 0.5294], ["Be", 0.4015, 0.281, 0.7087], ["O", 0.4038, 0.811, 0.6075], ["O", 0.8241, 0.8144, 0.632], ["O", 0.1255, 0.6031, 0.4431], ["Be", 0.6851, 0.6003, 0.493], ["O", 0.5151, 0.1353, 0.4763], ["Be", 0.5888, 0.6632, 0.6971], ["Be", 0.6388, 0.1605, 0.4982], ["O", 0.233, 0.9667, 0.8812], ["O", 0.555, 0.8461, 0.8195], ["O", 0.577, 0.5376, 0.4763], ["P", 0.36, 0.1782, 0.6293], ["Be", 0.7562, 0.772, 0.5918], ["Be", 0.9101, 0.936, 0.7446], ["O", 0.3276, 0.1512, 0.9324], ["O", 0.712, 0.7395, 0.4875], ["O", 0.6861, 0.9702, 0.8797], ["O", 0.5773, 0.5257, 0.7007], ["O", 0.1584, 0.6761, 0.7061], ["O", 0.1003, 0.2535, 0.7453], ["Be", 0.0286, 0.6506, 0.7175], ["O", 0.4494, 0.8873, 0.4603], ["Be", 0.5909, 0.8702, 0.8642], ["P", 0.2189, 0.2134, 0.7657], ["O", 0.2161, 0.9041, 0.5841], ["Be", 0.2154, 0.068, 0.9193], ["O", 0.3758, 0.8851, 0.991], ["O", 0.4035, 0.3219, 0.8894], ["Be", 0.3054, 0.4191, 0.8977], ["P", 0.9257, 0.872, 0.8313], ["P", 0.0573, 0.7173, 0.9374], ["Be", 0.4113, 0.2407, 0.4922], ["Be", 0.8729, 0.9253, 0.5964], ["O", 0.2355, 0.6703, 0.5682], ["Be", 0.8553, 0.4093, 0.6674], ["O", 0.8775, 0.3877, 0.9878], ["O", 0.3353, 0.2467, 0.6683], ["O", 0.8719, 0.3895, 0.4282], ["O", 0.5705, 0.7585, 0.9646], ["O", 0.0656, 0.8858, 0.8343], ["Be", 0.6342, 0.6169, 0.8657], ["P", 0.3475, 0.8717, 0.4926], ["Be", 0.9504, 0.8039, 0.5269], ["O", 0.5386, 0.7241, 0.755], ["P", 0.2605, 0.5632, 0.5952], ["O", 0.8558, 0.0377, 0.9247], ["P", 0.1617, 0.8605, 0.8705], ["O", 0.224, 0.7522, 0.856], ["P", 0.5314, 0.7192, 0.8027], ["O", 0.2629, 0.8217, 0.6618], ["O", 0.932, 0.6911, 0.686], ["O", 0.7741, 0.1731, 0.8692], ["Be", 0.8945, 0.6435, 0.8745], ["O", 0.1037, 0.1428, 0.9006], ["O", 0.1313, 0.5107, 0.6112], ["O", 0.0807, 0.3044, 0.9533], ["O", 0.9909, 0.0454, 0.7489], ["O", 0.8644, 0.242, 0.7537], ["O", 0.5071, 0.2728, 0.955], ["O", 0.8931, 0.8632, 0.7864], ["O", 0.9667, 0.6756, 0.5111], ["O", 0.2966, 0.5446, 0.8776], ["O", 0.7707, 0.5756, 0.884], ["O", 0.9973, 0.4657, 0.4903], ["O", 0.3306, 0.5929, 0.6334], ["O", 0.4028, 0.3539, 0.4546], ["Be", 0.2919, 0.6029, 0.9223], ["O", 0.0594, 0.8875, 0.5299], ["O", 0.8852, 0.4392, 0.789], ["O", 0.9656, 0.5891, 0.8378], ["Be", 0.3831, 0.7234, 0.647], ["O", 0.3168, 0.809, 0.7371], ["O", 0.7726, 0.0238, 0.5909], ["Be", 0.1872, 0.0908, 0.4941], ["O", 0.8475, 0.8909, 0.705], ["O", 0.6832, 0.9607, 0.5213], ["Be", 0.3067, 0.9129, 0.6264], ["O", 0.1055, 0.4465, 0.806], ["O", 0.2283, 0.0781, 0.7584], ["O", 0.7117, 0.5332, 0.9596], ["O", 0.6263, 0.6324, 0.8185], ["Be", 0.9862, 0.1791, 0.7495], ["O", 0.5371, 0.3086, 0.7058], ["O", 0.3, 0.478, 0.9491], ["O", 0.2665, 0.2111, 0.4851], ["O", 0.8442, 0.8226, 0.5572], ["O", 0.3124, 0.4618, 0.5698], ["Be", 0.3154, 0.6478, 0.8485], ["O", 0.8973, 0.8817, 0.4618]]}, "definitions": "The barrier for holes is the channel's valence edge less the insulator's, and that for electrons is the insulator's conduction edge less the channel's. By our own rule, the glass's valence edge passes over one filled level for every 20 anions, which in oxides usually puts it 0.2 to 0.7 eV under the highest, and with nitrogen can put it further. Its conduction edge passes over up to as many empty levels that are spread over fewer than ten atoms.", "run_times": ["r²SCAN and HSE06 on the channel's crystal in our DFT code (8 atoms): 227 s on 16 vCPUs (AMD EPYC).", "melt, quench and vibrations of the glass with PET-MAD, 6 runs (130 atoms): 2,276 to 2,643 s each on 4 vCPUs (Intel Xeon).", "r²SCAN relaxation of the glass in our DFT code, 6 runs (130 atoms): 268 to 477 s each on 16 vCPUs (Intel Xeon).", "levels of the glass in our DFT code, once with HSE06 and twice with dielectric-dependent PBE0, 6 runs (130 atoms): 238 to 381 s each on 16 vCPUs (AMD EPYC, Intel Xeon).", "melt and quench of the insulator on the channel with PET-MAD, 10 runs (247 atoms): 961 to 1,421 s each on 16 vCPUs (AMD EPYC, Intel Xeon).", "r²SCAN relaxation of the stack in our DFT code, 10 runs (247 atoms): 267 to 644 s each on 16 vCPUs (Intel Xeon)."]}